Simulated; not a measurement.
{"series": "Ions by the loss of NEtMe from M(NH2)(NEtMe)2, in the gas", "what_changes": "the central atom, M", "about": "These values are gathered from the members' own records, and the series may have further members that aren't given here. A pair of members is compared in the methods that have both. The methods disagree on it if two put it in opposite orders, each by more than any stated margin, and it's otherwise too close to tell if one is within that margin. Signs are counted likewise. A percentage is null where the mean size is within the margin. Agreement between methods doesn't show that they're right.", "quantities": [{"quantity": "the threshold at 0 K of dissociative attachment, with the electron on what is lost, in eV", "methods_and_checks": ["A threshold is the least energy that an electron has to bring for the parts at rest, with no barrier or resonance calculated, and a negative one means that the step gives out energy. Single points in PySCF, in a triple-zeta basis with diffuse functions (quadruple zeta for CCSD(T)), on ωB97X-D3(BJ) structures, with a shared spin–orbit shift and, unless the value is vertical, zero-point energy. A member may never have been made. Each ion has the lowest form that any start reached. Other isomers weren't searched for, and may lie lower. Thresholds of attachment aren't checked against measurements."], "members": [{"member": "e⁻ + Sc(NH2)(NEtMe)2 → Sc(NH2)(NEtMe) + NEtMe⁻", "ωB97M-V": 3.16, "PBE0-D3(BJ)": 3.07, "r²SCAN-D4": 3.01, "B2GP-PLYP-D3(BJ)": 3.22}, {"member": "e⁻ + Y(NH2)(NEtMe)2 → Y(NH2)(NEtMe) + NEtMe⁻", "ωB97M-V": 3.03, "PBE0-D3(BJ)": 2.89, "r²SCAN-D4": 2.8, "B2GP-PLYP-D3(BJ)": 3.03}, {"member": "e⁻ + La(NH2)(NEtMe)2 → La(NH2)(NEtMe) + NEtMe⁻", "ωB97M-V": 2.93, "PBE0-D3(BJ)": 2.8, "r²SCAN-D4": 2.7, "B2GP-PLYP-D3(BJ)": 2.93}], "agreement": {"margin": 0.05, "all methods": {"on_each_member's_sign": {"agree": 3, "disagree": 0}, "on_each_pair's_order": {"agree": 3, "disagree": 0}}, "PBE0-D3(BJ) against ωB97M-V": {"on_each_member's_sign": {"agree": 3, "disagree": 0}, "on_each_pair's_order": {"agree": 3, "disagree": 0}, "mean_difference": -0.12, "mean_absolute_difference_as_percent_of_the_mean_size": 3.9, "mean_absolute_difference_in_changes_between_members_as_percent_of_their_mean_size": 21.7}, "r²SCAN-D4 against ωB97M-V": {"on_each_member's_sign": {"agree": 3, "disagree": 0}, "on_each_pair's_order": {"agree": 3, "disagree": 0}, "mean_difference": -0.203, "mean_absolute_difference_as_percent_of_the_mean_size": 6.7, "mean_absolute_difference_in_changes_between_members_as_percent_of_their_mean_size": 34.8}, "B2GP-PLYP-D3(BJ) against ωB97M-V": {"on_each_member's_sign": {"agree": 3, "disagree": 0}, "on_each_pair's_order": {"agree": 3, "disagree": 0}, "mean_difference": 0.02, "mean_absolute_difference_as_percent_of_the_mean_size": 0.7, "mean_absolute_difference_in_changes_between_members_as_percent_of_their_mean_size": 26.1}}}, {"quantity": "the threshold at 0 K of dissociative ionisation, in eV", "methods_and_checks": ["A threshold is the least energy that an electron has to bring for the parts at rest, with no barrier or resonance calculated, and a negative one means that the step gives out energy. Single points in PySCF, in a triple-zeta basis with diffuse functions (quadruple zeta for CCSD(T)), on ωB97X-D3(BJ) structures, with a shared spin–orbit shift and, unless the value is vertical, zero-point energy. A member may never have been made. Each ion has the lowest form that any start reached. Other isomers weren't searched for, and may lie lower. The check that follows covers only the members that are marked as within it. On 16 measured thresholds of dissociative ionisation (of halomethanes, three hydrides and three carbonyls), ωB97M-V is off by a mean of 0.25 eV (2.1%), which passes the limit of 3% that was set beforehand, as do its trends."], "members": [{"member": "e⁻ + Sc(NH2)(NEtMe)2 → Sc(NH2)(NEtMe)⁺ (rearranged) + NEtMe + 2 e⁻", "note": "Sc(NH2)(NEtMe)⁺ has 1 new Sc–C contact at a bonding distance (2.55 Å). So this value isn't comparable with an intact ion's.", "ωB97M-V": 8.95, "PBE0-D3(BJ)": 8.81, "r²SCAN-D4": 8.69, "B2GP-PLYP-D3(BJ)": 9.03}, {"member": "e⁻ + Y(NH2)(NEtMe)2 → Y(NH2)(NEtMe)⁺ (rearranged) + NEtMe + 2 e⁻", "note": "Y(NH2)(NEtMe)⁺ has 1 new Y–C contact at a bonding distance (2.78 Å). So this value isn't comparable with an intact ion's.", "ωB97M-V": 8.68, "PBE0-D3(BJ)": 8.53, "r²SCAN-D4": 8.43, "B2GP-PLYP-D3(BJ)": 8.75}, {"member": "e⁻ + La(NH2)(NEtMe)2 → La(NH2)(NEtMe)⁺ + NEtMe + 2 e⁻", "ωB97M-V": 8.07, "PBE0-D3(BJ)": 7.95, "r²SCAN-D4": 7.85, "B2GP-PLYP-D3(BJ)": 8.16}], "agreement": {"margin": 0.05, "all methods": {"on_each_member's_sign": {"agree": 3, "disagree": 0}, "on_each_pair's_order": {"agree": 3, "disagree": 0}}, "PBE0-D3(BJ) against ωB97M-V": {"on_each_member's_sign": {"agree": 3, "disagree": 0}, "on_each_pair's_order": {"agree": 3, "disagree": 0}, "mean_difference": -0.137, "mean_absolute_difference_as_percent_of_the_mean_size": 1.6, "mean_absolute_difference_in_changes_between_members_as_percent_of_their_mean_size": 3.4}, "r²SCAN-D4 against ωB97M-V": {"on_each_member's_sign": {"agree": 3, "disagree": 0}, "on_each_pair's_order": {"agree": 3, "disagree": 0}, "mean_difference": -0.243, "mean_absolute_difference_as_percent_of_the_mean_size": 2.8, "mean_absolute_difference_in_changes_between_members_as_percent_of_their_mean_size": 4.5}, "B2GP-PLYP-D3(BJ) against ωB97M-V": {"on_each_member's_sign": {"agree": 3, "disagree": 0}, "on_each_pair's_order": {"agree": 3, "disagree": 0}, "mean_difference": 0.08, "mean_absolute_difference_as_percent_of_the_mean_size": 0.9, "mean_absolute_difference_in_changes_between_members_as_percent_of_their_mean_size": 2.3}}}, {"quantity": "the threshold at 0 K of dissociative attachment, with the electron on what remains, in eV", "methods_and_checks": ["A threshold is the least energy that an electron has to bring for the parts at rest, with no barrier or resonance calculated, and a negative one means that the step gives out energy. Single points in PySCF, in a triple-zeta basis with diffuse functions (quadruple zeta for CCSD(T)), on ωB97X-D3(BJ) structures, with a shared spin–orbit shift and, unless the value is vertical, zero-point energy. A member may never have been made. Each ion has the lowest form that any start reached. Other isomers weren't searched for, and may lie lower. Thresholds of attachment aren't checked against measurements."], "members": [{"member": "e⁻ + Sc(NH2)(NEtMe)2 → Sc(NH2)(NEtMe)⁻ + NEtMe", "ωB97M-V": 3.13, "PBE0-D3(BJ)": 3.07, "r²SCAN-D4": 3.08, "B2GP-PLYP-D3(BJ)": 3.21}, {"member": "e⁻ + Y(NH2)(NEtMe)2 → Y(NH2)(NEtMe)⁻ + NEtMe", "ωB97M-V": 2.86, "PBE0-D3(BJ)": 2.76, "r²SCAN-D4": 2.75, "B2GP-PLYP-D3(BJ)": 2.91}, {"member": "e⁻ + La(NH2)(NEtMe)2 → La(NH2)(NEtMe)⁻ + NEtMe", "ωB97M-V": 2.89, "PBE0-D3(BJ)": 2.76, "r²SCAN-D4": 2.75, "B2GP-PLYP-D3(BJ)": 2.91}], "agreement": {"margin": 0.05, "all methods": {"on_each_member's_sign": {"agree": 3, "disagree": 0}, "on_each_pair's_order": {"agree": 2, "disagree": 0, "too_close_to_tell": 1}}, "PBE0-D3(BJ) against ωB97M-V": {"on_each_member's_sign": {"agree": 3, "disagree": 0}, "on_each_pair's_order": {"agree": 2, "disagree": 0, "too_close_to_tell": 1}, "mean_difference": -0.0967, "mean_absolute_difference_as_percent_of_the_mean_size": 3.3, "mean_absolute_difference_in_changes_between_members_as_percent_of_their_mean_size": 25.9}, "r²SCAN-D4 against ωB97M-V": {"on_each_member's_sign": {"agree": 3, "disagree": 0}, "on_each_pair's_order": {"agree": 2, "disagree": 0, "too_close_to_tell": 1}, "mean_difference": -0.1, "mean_absolute_difference_as_percent_of_the_mean_size": 3.4, "mean_absolute_difference_in_changes_between_members_as_percent_of_their_mean_size": 33.3}, "B2GP-PLYP-D3(BJ) against ωB97M-V": {"on_each_member's_sign": {"agree": 3, "disagree": 0}, "on_each_pair's_order": {"agree": 2, "disagree": 0, "too_close_to_tell": 1}, "mean_difference": 0.05, "mean_absolute_difference_as_percent_of_the_mean_size": 1.7, "mean_absolute_difference_in_changes_between_members_as_percent_of_their_mean_size": 22.2}}}]}